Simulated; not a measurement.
{"material": "amorphous SiO₂/largely crystalline HfO₂ with an oxide layer of 75% Ce and 25% Eu", "family": "dipole layers between amorphous silica and largely crystalline hafnia", "design": {"dopant": "Eu", "codopant": "Ce", "share": 75}, "added_cations_1e14_per_cm2": {"Ce": 5.44, "Eu": 1.81}, "method": "Learned potentials made this structure. NEP89 quenched the two films, and PET-MAD relaxed them, and then, with every mass set to 25 u, melted the middle of the stack at 5000 K, held it at 3200 K for 4.5 ps, cooled it to 1400 K in 9 ps and then to 100 K, and relaxed it. r²SCAN in VASP at 420 eV (PAW, Γ point, dipole correction) then relaxed it for up to 12 steps, towards 0.12 eV/Å. Atoms tagged 0 stayed where the potentials put them, and those tagged 2 moved as one body. A threshold shift is the vacuum step of a blank, which is the same stack with a layer of HfO₂, less this stack's. The learned potential is poor for open 4f shells, so it melted Y in place of Eu, and only the DFT relaxation tells the two apart. There Eu is trivalent, with its 4f electrons held in the core, so their levels are left out of the gap. Our DFT code has no PAW file of Eu, Gd or Yb with 4f in the core, so VASP calculated these cells. The undoped ones are our DFT code's.", "check_against_measurements": "This method missed its check: for six elements, differences between mean shifts were 0.32 V off, where 0.25 was allowed and predicting no change gives 0.44. That supports a large change's direction, and not its size. The other quantities are unchecked. No measured shift was compared for Ce. No measured shift was compared for Eu.", "limits": "There is no silicon channel, gate metal or fixed charge, and the layer was put at the interface by hand. The potentials have no explicit long-range electrostatics. PET-MAD's energies favour large dipoles more than r²SCAN's do, so it probably exaggerates differences between layers. The slab's free faces can set its gap. The melt's height is fixed by an assumed volume for each oxide, which the added thickness mostly repeats.", "note": "This is one small glass. Its step scatters from glass to glass by 0.6 to 1.2 V, depending on the layer, so only the mean of many is a prediction. A state's shares are of its weight inside VASP's PAW spheres, and another division would give other shares.", "zero_of_the_shifts": "The blank only adds HfO₂ to HfO₂, which should shift nothing, yet its vacuum step lies 0.26 ± 0.05 V from that of the stack with no layer, for an unknown cause. So the zero of these shifts is unsure by about that much, and those from the blank were mostly more negative than the measured ones.", "threshold_shift_of_all_cells_V": {"mean": -0.483, "standard_error": 0.062, "cells": 123, "mean_from_the_stack_with_no_layer": -0.203}, "r2SCAN": {"vacuum_step_hafnia_less_silica_eV": -0.716, "slab_gap_eV": 1.686, "highest_filled_state_shares": {"Si": 0.0, "O": 0.94, "Hf": 0.05, "Ce": 0.0, "Eu": 0.0}, "lowest_empty_state_shares": {"Si": 0.0, "O": 0.01, "Hf": 0.0, "Ce": 0.99, "Eu": 0.0}, "threshold_shift_V": -1.201, "largest_force_left_eV_per_angstrom": 0.325, "dopants": {"Ce": {"effective_coordination_number": 4.51, "oxygen_bond_angstrom": 2.198, "share_of_its_oxygens_on_Si": 0.38, "share_of_its_oxygens_on_Hf": 0.42}, "Eu": {"effective_coordination_number": 5.65, "oxygen_bond_angstrom": 2.296, "share_of_its_oxygens_on_Si": 0.17, "share_of_its_oxygens_on_Hf": 0.75}}, "Si_O_Si_bridges": 44, "oxygens_on_one_Si": 8, "O_O_bonds": 0}, "structure_from_the_learned_potentials": {"cell_angstrom": [10.5, 10.5, 29.0], "elements": "Si Si O O Si O Si O O O O O Si O O O Si O O O O Si O O Si O O O O O Si O O O O O O Si O O Si O O O Si O O O O O O Si O Si O O O Si O Si Si O Si Si Si Si Si O Si O Si O O O O Hf O Hf O O Hf O O Hf Hf Hf O Hf Hf O Hf O O O O O O O O Hf Hf O O O Hf Hf O Hf O O O O O Hf O O Hf Hf O O O Hf O O O O O Hf O O O Hf Hf O O O O Hf Hf Hf O O O O Ce O O O Eu Ce Ce Eu O O O O O O O O O O O Ce Ce O Ce", "tags": "11101100101010010100111100111001100011101110011100100000011110100000011022212222111112112111122221212221221222112112221111211121112221221121212111111111111111111111111", "positions_angstrom": [[9.262, 8.717, 11.023], [5.975, 6.49, 12.26], [8.342, 4.422, 10.952], [8.092, 8.083, 7.512], [0.161, 2.572, 8.818], [6.787, 5.653, 18.384], [3.524, 4.917, 7.538], [3.116, 3.634, 6.593], [1.32, 1.488, 12.161], [4.098, 6.416, 5.046], [4.289, 3.242, 11.158], [0.769, 2.7, 5.617], [0.085, 1.007, 11.248], [2.774, 8.664, 6.016], [2.64, 6.227, 7.179], [7.388, 1.209, 9.582], [5.498, 5.743, 5.678], [0.123, 3.704, 9.978], [1.29, 6.825, 5.09], [4.812, 10.078, 5.61], [9.282, 7.788, 12.39], [3.861, 4.463, 12.221], [10.482, 4.431, 12.556], [5.555, 9.632, 9.653], [6.309, 0.128, 5.804], [5.06, 5.32, 7.185], [3.34, 8.181, 10.074], [2.133, 7.771, 12.527], [3.555, 4.382, 9.04], [6.863, 2.955, 7.247], [2.055, 2.389, 6.573], [5.072, 2.104, 8.847], [9.515, 7.72, 9.761], [10.346, 6.828, 7.431], [1.585, 2.335, 8.131], [8.13, 5.674, 8.525], [3.002, 3.604, 13.257], [6.68, 10.464, 10.452], [5.563, 1.888, 13.929], [6.619, 6.899, 5.622], [9.728, 3.71, 11.349], [10.447, 1.183, 9.625], [6.77, 6.443, 10.826], [3.594, 10.123, 8.045], [2.75, 7.057, 5.785], [6.162, 4.258, 9.592], [3.174, 5.716, 11.423], [6.078, 0.612, 11.791], [6.418, 1.572, 5.045], [9.166, 7.465, 5.19], [5.31, 5.072, 12.701], [3.431, 10.082, 6.439], [10.021, 4.987, 5.68], [7.791, 7.989, 5.905], [2.642, 0.963, 6.075], [6.151, 4.342, 5.071], [6.517, 0.387, 7.389], [3.312, 7.374, 11.511], [7.522, 0.71, 15.947], [3.922, 9.666, 9.591], [4.762, 3.476, 9.627], [9.66, 3.036, 7.6], [7.381, 5.222, 9.94], [9.029, 7.041, 8.352], [10.364, 6.546, 5.82], [6.956, 3.012, 5.614], [6.589, 1.735, 8.275], [8.534, 3.008, 5.218], [9.867, 3.431, 6.025], [4.815, 7.607, 12.154], [8.238, 7.902, 13.652], [7.341, 9.453, 5.352], [6.031, 7.47, 23.949], [8.423, 9.219, 21.942], [3.223, 0.469, 23.896], [5.57, 3.948, 18.646], [5.702, 2.22, 22.138], [9.84, 0.466, 22.427], [6.03, 0.47, 23.949], [3.174, 9.221, 21.939], [8.193, 9.218, 19.824], [9.465, 9.429, 18.103], [1.406, 2.193, 18.263], [2.889, 2.261, 19.843], [0.335, 0.498, 18.739], [7.174, 9.219, 23.526], [6.99, 7.534, 20.0], [8.054, 2.13, 19.884], [4.589, 7.47, 22.422], [7.039, 6.833, 13.433], [2.933, 9.204, 19.815], [10.284, 9.914, 11.407], [1.822, 7.535, 19.721], [5.702, 5.719, 22.137], [3.173, 2.221, 21.94], [0.781, 0.466, 23.952], [3.173, 5.723, 21.94], [4.586, 0.387, 16.586], [8.471, 3.971, 23.901], [0.336, 3.922, 18.458], [1.926, 5.717, 23.527], [6.03, 3.971, 23.951], [0.451, 9.218, 22.139], [7.011, 0.445, 20.095], [7.176, 5.719, 23.527], [1.926, 2.217, 23.527], [6.716, 3.926, 16.439], [7.175, 2.219, 23.527], [0.781, 3.968, 23.955], [3.221, 3.969, 23.895], [4.305, 5.702, 18.307], [9.514, 7.521, 20.317], [8.423, 2.221, 21.943], [8.272, 5.884, 19.815], [6.768, 9.345, 18.23], [3.223, 7.47, 23.898], [9.838, 7.467, 22.427], [4.59, 3.971, 22.423], [4.308, 0.437, 20.192], [7.042, 3.893, 20.06], [1.399, 8.064, 15.734], [2.867, 5.737, 19.748], [0.451, 5.718, 22.14], [9.462, 4.12, 16.892], [6.493, 7.426, 16.534], [1.809, 3.968, 20.05], [0.45, 2.218, 22.142], [5.426, 0.478, 18.466], [9.591, 4.116, 20.061], [1.771, 0.475, 20.168], [0.782, 7.467, 23.952], [1.927, 9.216, 23.526], [9.838, 3.967, 22.428], [4.256, 2.328, 18.382], [8.472, 7.47, 23.902], [8.472, 0.468, 23.9], [9.563, 0.429, 20.328], [5.57, 7.445, 18.526], [4.59, 0.471, 22.424], [8.166, 2.51, 16.586], [5.701, 9.22, 22.136], [6.753, 2.13, 18.22], [8.423, 5.722, 21.942], [9.11, 6.511, 17.965], [3.769, 1.165, 12.558], [4.236, 9.033, 18.283], [7.825, 9.398, 10.845], [4.304, 7.452, 20.293], [0.565, 7.597, 17.893], [2.855, 10.165, 15.926], [7.818, 5.738, 16.349], [7.912, 9.177, 16.372], [4.331, 3.995, 20.302], [1.404, 5.553, 18.138], [7.755, 9.384, 14.006], [1.627, 1.499, 15.203], [9.055, 7.389, 14.978], [1.089, 5.091, 14.94], [1.66, 9.647, 18.007], [9.398, 2.105, 11.787], [3.386, 0.238, 10.663], [8.911, 2.536, 14.668], [3.494, 10.163, 13.883], [0.824, 3.02, 14.128], [0.892, 6.867, 14.069], [9.337, 1.939, 18.248], [7.339, 1.194, 13.661]]}, "structure_after_r2SCAN": {"cell_angstrom": [10.5, 10.5, 29.0], "elements": "Si Si O O Si O Si O O O O O Si O O O Si O O O O Si O O Si O O O O O Si O O O O O O Si O O Si O O O Si O O O O O O Si O Si O O O Si O Si Si O Si Si Si Si Si O Si O Si O O O O Hf O Hf O O Hf O O Hf Hf Hf O Hf Hf O Hf O O O O O O O O Hf Hf O O O Hf Hf O Hf O O O O O Hf O O Hf Hf O O O Hf O O O O O Hf O O O Hf Hf O O O O Hf Hf Hf O O O O Ce O O O Eu Ce Ce Eu O O O O O O O O O O O Ce Ce O Ce", "tags": "11101100101010010100111100111001100011101110011100100000011110100000011022212222111112112111122221212221221222112112221111211121112221221121212111111111111111111111111", "positions_angstrom": [[9.291, 8.763, 10.986], [5.985, 6.627, 12.26], [8.316, 4.418, 10.94], [8.092, 8.083, 7.512], [0.165, 2.593, 8.811], [6.555, 6.148, 18.222], [3.524, 4.917, 7.538], [3.116, 3.634, 6.593], [1.343, 1.563, 12.128], [4.098, 6.416, 5.046], [4.335, 3.322, 11.18], [0.769, 2.7, 5.617], [0.105, 1.052, 11.243], [2.774, 8.664, 6.016], [2.64, 6.227, 7.179], [7.387, 1.214, 9.583], [5.498, 5.743, 5.678], [0.126, 3.742, 9.953], [1.29, 6.825, 5.09], [4.812, 10.078, 5.61], [9.289, 7.874, 12.375], [3.903, 4.549, 12.236], [10.48, 4.527, 12.505], [5.553, 9.628, 9.654], [6.309, 0.128, 5.804], [5.06, 5.32, 7.185], [3.308, 8.207, 10.034], [2.129, 7.806, 12.503], [3.534, 4.382, 9.039], [6.863, 2.955, 7.247], [2.055, 2.389, 6.573], [5.085, 2.132, 8.868], [9.532, 7.735, 9.75], [10.346, 6.828, 7.431], [1.585, 2.335, 8.131], [8.13, 5.674, 8.525], [2.999, 3.713, 13.25], [6.674, 10.468, 10.448], [5.55, 2.228, 13.674], [6.619, 6.899, 5.622], [9.736, 3.765, 11.322], [10.436, 1.213, 9.622], [6.81, 6.505, 10.846], [3.594, 10.123, 8.045], [2.75, 7.057, 5.785], [6.131, 4.34, 9.58], [3.221, 5.773, 11.387], [6.061, 0.626, 11.777], [6.418, 1.572, 5.045], [9.166, 7.465, 5.19], [5.334, 5.207, 12.734], [3.431, 10.082, 6.439], [10.021, 4.987, 5.68], [7.791, 7.989, 5.905], [2.642, 0.963, 6.075], [6.151, 4.342, 5.071], [6.517, 0.387, 7.389], [3.306, 7.427, 11.477], [7.362, 1.194, 15.73], [3.919, 9.685, 9.585], [4.763, 3.513, 9.629], [9.66, 3.036, 7.6], [7.37, 5.262, 9.946], [9.029, 7.041, 8.352], [10.364, 6.546, 5.82], [6.956, 3.012, 5.614], [6.589, 1.735, 8.275], [8.534, 3.008, 5.218], [9.867, 3.431, 6.025], [4.802, 7.714, 12.113], [8.24, 8.178, 13.6], [7.341, 9.453, 5.352], [5.835, 8.029, 23.772], [8.228, 9.778, 21.764], [3.028, 1.028, 23.719], [5.35, 4.475, 18.535], [5.506, 2.778, 21.961], [9.644, 1.024, 22.25], [5.835, 1.029, 23.772], [2.978, 9.779, 21.762], [7.978, 9.766, 19.687], [9.247, 9.981, 17.989], [1.204, 2.742, 18.124], [2.673, 2.793, 19.691], [0.15, 1.041, 18.587], [6.979, 9.778, 23.349], [6.802, 8.058, 19.824], [7.883, 2.693, 19.724], [4.393, 8.028, 22.245], [7.012, 7.103, 13.439], [2.749, 9.739, 19.653], [10.311, 9.959, 11.388], [1.662, 8.053, 19.624], [5.506, 6.278, 21.96], [2.977, 2.779, 21.763], [0.586, 1.025, 23.775], [2.977, 6.281, 21.763], [4.514, 0.906, 16.485], [8.276, 4.529, 23.724], [0.132, 4.446, 18.322], [1.731, 6.275, 23.35], [5.835, 4.529, 23.774], [0.256, 9.777, 21.962], [6.838, 1.016, 19.939], [6.98, 6.277, 23.35], [1.731, 2.776, 23.35], [6.595, 4.376, 16.146], [6.98, 2.777, 23.35], [0.585, 4.526, 23.778], [3.026, 4.528, 23.718], [4.099, 6.234, 18.164], [9.324, 8.07, 20.133], [8.227, 2.779, 21.766], [8.033, 6.412, 19.666], [6.535, 9.87, 18.129], [3.027, 8.028, 23.721], [9.643, 8.026, 22.25], [4.394, 4.529, 22.246], [4.115, 0.941, 20.014], [6.826, 4.428, 19.919], [1.37, 8.382, 15.679], [2.668, 6.252, 19.607], [0.255, 6.276, 21.963], [9.254, 4.624, 16.747], [6.247, 7.94, 16.407], [1.598, 4.494, 19.909], [0.255, 2.776, 21.965], [5.277, 1.058, 18.328], [9.373, 4.625, 19.903], [1.579, 1.018, 20.005], [0.587, 8.026, 23.775], [1.732, 9.775, 23.349], [9.643, 4.526, 22.251], [4.068, 2.864, 18.261], [8.276, 8.028, 23.725], [8.276, 1.027, 23.723], [9.378, 0.998, 20.165], [5.36, 7.97, 18.373], [4.395, 1.03, 22.247], [8.018, 2.99, 16.41], [5.506, 9.779, 21.959], [6.579, 2.691, 18.055], [8.227, 6.28, 21.765], [8.876, 6.977, 17.867], [3.769, 1.268, 12.514], [3.973, 9.498, 18.047], [7.846, 9.426, 10.812], [4.137, 8.026, 20.124], [0.326, 8.101, 17.842], [2.833, 10.409, 15.933], [7.594, 6.216, 16.221], [7.728, 9.644, 16.256], [4.119, 4.556, 20.146], [1.214, 6.053, 18.018], [7.81, 9.707, 13.826], [1.516, 1.593, 15.204], [9.012, 7.748, 14.978], [1.118, 5.276, 14.909], [1.456, 10.16, 17.891], [9.41, 2.155, 11.771], [3.387, 0.271, 10.639], [8.959, 2.853, 14.583], [3.536, 10.309, 13.91], [0.828, 3.195, 14.109], [0.857, 7.094, 14.123], [9.155, 2.456, 18.078], [7.357, 1.547, 13.486]]}, "run_times": ["melt and quench of 2 cells with the learned potential PET-MAD, 64 runs (167 atoms): 2,068 to 5,262 s each on 4 vCPUs (AMD EPYC, Intel Xeon).", "r²SCAN relaxation in VASP, 128 runs (167 atoms): 1,281 to 13,931 s each on 16 vCPUs (AMD EPYC, Intel Xeon).", "HSE06 single point in VASP, 4 runs (167 atoms): 1,666 to 3,541 s each on 16 vCPUs (AMD EPYC, Intel Xeon)."]}